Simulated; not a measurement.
{"formula": "MoFe4Pt5", "space_group": "P4/mmm", "property": "relaxed structure and formation energy", "method": {"name": "r²SCAN", "program": "our DFT code", "known_error": "On magnetic metals in our tests, it missed measured formation enthalpies by 0.08 eV per atom and volumes by 2% on average. Its competing phases and elements may have used any of our builds. Put on one zero, their energies agreed within 0.13 meV per atom in nine of ten, but about one magnetic run in fifty ended in another state."}, "notes": ["A learned potential took the relaxation's first steps, and DFT finished it. No distortion of lower symmetry was looked for, except any that an order of spins or orbitals brings, so the crystal may be unstable against one.", "The values with spin–orbit coupling rest on a further run, with no atom moved and the spins started along c. All the others leave it out. In our tests on six compounds, our DFT code and VASP differed by 0.01 eV per atom on average in the coupling's effect on the formation energy.", "The hull is built from a list of measured and predicted phases of these elements, in the same method. Most of those were relaxed by a learned potential and then loosely by DFT, which in a few left the potential's cell as it was.", "In our tests the cohesive energies of 22 transition metals missed by 0.4 eV per atom on average, and a compound carries its elements' errors in proportion.", "The states at the Fermi level are averaged over about 0.1 eV.", "A label such as Fe1 counts that element's sites, in the structure's order.", "The formation energy is relative to bcc Mo, ferromagnetic bcc Fe and fcc Pt.", "Our list of phases has no other structure of this formula, so none was compared.", "r²SCAN puts the magnetic metals Cr, Fe and Co too low in energy beside many of their compounds, so one that has been made can seem unstable, most of all where that element is among its competing phases. In our tests, the formation energies of CoSb, Co₂P, Zr₂Co, HfCo₂, FeGe, FeSi and Cr₃Si lay about 0.1 to 0.2 eV per atom above measured ones, but those of Pt's alloys with Cr or Fe (CrPt₃, FePt, FePt₃ and Fe₃Pt) lay about as far below.", "r²SCAN can give a metal moments that are too large, or that the real one lacks, and can choose the wrong order."], "caution": "Some of these results are doubtful; see the notes after them.", "values": {"formation_energy_eV_per_atom": -0.333, "energy_above_hull_meV_per_atom": 9, "cohesive_energy_eV_per_atom": 5.6, "band_gap_eV": 0.0, "states_at_fermi_level_per_eV_per_atom": 0.58, "unenhanced_sommerfeld_coefficient_mJ_per_K2_per_mol_of_atoms": 1.36, "density_g_per_cm3": 15.18, "volume_Å3_per_atom": 14.16, "magnetic_order": "antiferromagnetic", "kind_of_order_is_decided_in_this_method": false, "net_moment_μB_per_formula_unit": 0.0, "formation_energy_with_spin_orbit_eV_per_atom": -0.322, "band_gap_with_spin_orbit_eV": 0.0, "states_at_fermi_level_with_spin_orbit_per_eV_per_atom": 0.57, "dimensions_of_bonding": 3, "is_polar": false, "nearest_neighbours_Å": {"Fe–Pt": 2.68, "Mo–Mo": 2.73}, "neighbours": {"Mo": "4 Mo at 2.73 Å and 8 Pt at 2.77 Å [cuboctahedron]", "Fe1": "8 Pt (4 at 2.68 and 4 at 2.72 Å) and 4 Fe at 2.73 Å [cuboctahedron]", "Fe2": "8 Pt at 2.68 Å and 4 Fe at 2.73 Å [cuboctahedron]", "Pt1": "8 Fe at 2.68 Å and 4 Pt at 2.73 Å [cuboctahedron]", "Pt2": "4 Fe at 2.72 Å, 4 Pt at 2.73 Å and 4 Mo at 2.77 Å [cuboctahedron]", "Pt3": "8 Fe at 2.68 Å and 4 Pt at 2.73 Å [cuboctahedron]"}, "shortest_distances_of_other_pairs_Å": {"Mo–Fe": 3.91}, "lowest_mixture_of_other_formulas": [{"formula": "FePt", "space_group": "P4/mmm", "share_of_atoms": 0.8, "formation_energy_eV_per_atom": -0.341, "structure_is_from": "the Materials Project"}, {"formula": "MoPt", "space_group": "Pmma", "share_of_atoms": 0.2, "formation_energy_eV_per_atom": -0.348, "structure_is_from": "the Materials Project"}], "energy_above_that_mixture_meV_per_atom": 9}, "structure": {"cell": {"a": 2.73, "c": 18.994}, "sites": [["Mo", "1a", 0, 0, 0], ["Fe", "2g", 0, 0, 0.2058], ["Fe", "2g", 0, 0, 0.4019], ["Pt", "1d", 0.5, 0.5, 0.5], ["Pt", "2h", 0.5, 0.5, 0.1048], ["Pt", "2h", 0.5, 0.5, 0.3037]], "relaxed_in": "r²SCAN", "before_relaxation": {"source": "a calculated one from the Alexandria database", "space_group": "P4/mmm", "cell": {"a": 2.746, "c": 18.99}, "sites": [["Mo", "1a", 0, 0, 0], ["Fe", "2g", 0, 0, 0.2059], ["Fe", "2g", 0, 0, 0.402], ["Pt", "1d", 0.5, 0.5, 0.5], ["Pt", "2h", 0.5, 0.5, 0.1063], ["Pt", "2h", 0.5, 0.5, 0.3035]]}}, "notes_on_the_results": {"notes": ["The magnetic order is undecided, since the lowest states are too close to rank with confidence."]}, "run_times": {"relaxation_and_ground_state": ["The learned potential PET-OMat, first guess at the structure, which DFT may not use (10 atoms): 9 s on 4 vCPUs (AMD EPYC).", "Our DFT code, r²SCAN single point, 11 runs (10 atoms): from 14 s (392 k-points, light settings) to 35 s (392 k-points, spin-polarised, light settings) on 4 vCPUs (AMD EPYC), summing to 4.8 min.", "Our DFT code, r²SCAN single point, 22 runs (spin-polarised): from 13 s (20 atoms, 196 k-points, light settings) to 72 s (40 atoms, 128 k-points, light settings) on 16 vCPUs (AMD EPYC), summing to 9.0 min.", "Our DFT code, r²SCAN relaxation, 7 runs (spin-polarised): from 13 s (10 atoms, 256 k-points, 5 steps) to 51 s (20 atoms, 338 k-points, 4 steps) on 16 vCPUs (AMD EPYC), summing to 3.0 min.", "Our DFT code, r²SCAN single point, 4 runs (20 atoms, spin-polarised, light settings): from 31 s (196 k-points) to 44 s (200 k-points) on 16 vCPUs, summing to 2.4 min.", "Our DFT code, r²SCAN relaxation (20 atoms, 169 k-points, spin-polarised, 6 steps): 3.0 min on 16 vCPUs (AMD EPYC).", "Our DFT code, r²SCAN single point with band energies (20 atoms, 338 k-points, bands at 124 k-points, spin-polarised): 63 s on 16 vCPUs (AMD EPYC).", "Our DFT code, r²SCAN single point with density of states (20 atoms, 121 k-points, 968-point k-mesh for the density of states, spin-polarised): 42 s on 16 vCPUs (AMD EPYC).", "Our DFT code, r²SCAN+SOC single point with density of states (20 atoms, 121 k-points, 968-point k-mesh for the density of states): 2.6 min on 16 vCPUs (AMD EPYC).", "Together these used 6.2 vCPU-hours."]}}